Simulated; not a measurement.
{"material": "amorphous SiO₂/largely crystalline HfO₂ with an oxide layer of 50% C and 50% Dy", "family": "dipole layers between amorphous silica and largely crystalline hafnia", "design": {"dopant": "Dy", "codopant": "C", "share": 50}, "added_cations_1e14_per_cm2": {"C": 3.63, "Dy": 3.63}, "method": "Learned potentials made this structure. NEP89 quenched the two films, and PET-MAD relaxed them, and then, with every mass set to 25 u, melted the middle of the stack at 5000 K, held it at 3200 K for 4.5 ps, cooled it to 1400 K in 9 ps and then to 100 K, and relaxed it. r²SCAN in our DFT code at 500 eV (PAW, Γ point, dipole correction) then relaxed it for up to 12 steps, towards 0.12 eV/Å. Atoms tagged 0 stayed where the potentials put them, and those tagged 2 moved as one body. The undoped stacks' and crystalline oxides' values were calculated beforehand in our DFT code, with the same PAW files. A threshold shift is the vacuum step of a blank, which is the same stack with a layer of HfO₂, less this stack's. The learned potential is poor for open 4f shells, so it melted Y in place of Dy, and only the DFT relaxation tells the two apart. There Dy is trivalent, with its 4f electrons held in the core, so their levels are left out of the gap. In trials with C alone, no chain of bonds joined the silica to the hafnia in 12 of 16 cells. The shift of such a cell is that of two separate faces with the oxide between them, and not of a bonded gate stack. About half of the carbon was free CO₂.", "check_against_measurements": "This method missed its check: for six elements, differences between mean shifts were 0.32 V off, where 0.25 was allowed and predicting no change gives 0.44. That supports a large change's direction, and not its size. The other quantities are unchecked. No measured shift was compared for C. Measured with Dy alone, in other stacks: about −0.25 V from a 1 nm cap, of which an unknown share reached the interface (Van Elshocht et al., Journal of Vacuum Science and Technology B 27, 209, 2009).", "limits": "There is no silicon channel, gate metal or fixed charge, and the layer was put at the interface by hand. The potentials have no explicit long-range electrostatics. PET-MAD's energies favour large dipoles more than r²SCAN's do, so it probably exaggerates differences between layers. The slab's free faces can set its gap. The melt's height is fixed by an assumed volume for each oxide, which the added thickness mostly repeats.", "note": "This is one small glass. Its step scatters from glass to glass by 0.6 to 1.2 V, depending on the layer, so only the mean of many is a prediction. A state's shares are as our DFT code divides it among the atoms, and another division would give other shares.", "caution": "Some of these results are doubtful; see the notes after them.", "zero_of_the_shifts": "The blank only adds HfO₂ to HfO₂, which should shift nothing, yet its vacuum step lies 0.26 ± 0.05 V from that of the stack with no layer, for an unknown cause. So the zero of these shifts is unsure by about that much, and those from the blank were mostly more negative than the measured ones.", "threshold_shift_of_all_cells_V": {"mean": -0.302, "standard_error": 0.087, "cells": 124, "mean_from_the_stack_with_no_layer": -0.033}, "r2SCAN": {"vacuum_step_hafnia_less_silica_eV": -1.817, "slab_gap_eV": 4.45, "highest_filled_state_shares": {"O": 0.95, "Si": 0.01, "Hf": 0.0, "Dy": 0.01, "C": 0.02}, "lowest_empty_state_shares": {"O": 0.4, "Si": 0.0, "Hf": 0.59, "Dy": 0.0, "C": 0.0}, "threshold_shift_V": 0.587, "largest_force_left_eV_per_angstrom": 0.431, "dopants": {"C": {"effective_coordination_number": 2.61, "oxygen_bond_angstrom": 1.245, "share_of_its_oxygens_on_Si": 0.09, "share_of_its_oxygens_on_Hf": 0.27}, "Dy": {"effective_coordination_number": 5.72, "oxygen_bond_angstrom": 2.27, "share_of_its_oxygens_on_Si": 0.23, "share_of_its_oxygens_on_Hf": 0.5}}, "Si_O_Si_bridges": 47, "oxygens_on_one_Si": 3, "O_O_bonds": 0}, "structure_from_the_learned_potentials": {"cell_angstrom": [10.5, 10.5, 30.0], "elements": "O Si O O Si Si O O O O O Si O Si O Si O O Si O O O O Si Si O Si O Si O Si O O O Si Si O O Si O O O Si O Si O Si Si Si O O O Si Si O O O Si O O O O O O O Si O O O O O O O O O Hf Hf O O O O O O O O Hf O O O O O O O Hf O O O O O O Hf Hf O O O O Hf O Hf Hf O O O Hf Hf O O O O Hf O O O Hf O Hf O O O Hf Hf Hf O Hf O Hf O Hf Hf Hf Hf O O Hf O Dy O O Dy C O O Dy O O C O O O C O Dy O O C O", "tags": "1000001100100110001011011011110010101011100100010011000011100010000010102122111222221221122212122111122111111221111212211121222222222211112211111111111111111111111111", "positions_angstrom": [[8.692, 9.302, 9.738], [5.124, 1.172, 6.309], [5.323, 3.706, 8.647], [8.865, 1.651, 6.012], [7.66, 2.62, 6.531], [10.136, 1.412, 6.982], [8.026, 1.009, 12.341], [3.839, 0.615, 10.423], [8.237, 4.099, 6.278], [4.528, 6.225, 8.653], [10.228, 8.748, 11.961], [8.641, 9.618, 8.139], [7.549, 8.554, 5.287], [3.809, 1.235, 11.947], [3.276, 2.756, 11.936], [0.167, 6.698, 8.673], [8.772, 8.165, 7.437], [3.753, 8.69, 9.114], [2.932, 10.055, 9.559], [9.89, 0.076, 7.86], [9.82, 4.179, 10.289], [5.317, 1.314, 12.584], [0.75, 8.021, 7.877], [9.232, 8.209, 10.836], [1.082, 9.728, 12.161], [2.434, 0.303, 8.172], [6.429, 8.159, 11.316], [7.922, 7.644, 11.613], [2.354, 3.646, 10.983], [3.302, 4.515, 10.048], [5.025, 7.752, 8.697], [9.002, 6.321, 5.468], [6.396, 1.688, 10.301], [10.246, 2.674, 8.01], [9.533, 1.506, 11.983], [6.013, 2.256, 8.844], [0.266, 0.61, 12.511], [3.163, 4.462, 7.249], [10.367, 2.795, 9.611], [1.362, 4.57, 11.912], [6.29, 9.735, 11.54], [3.552, 1.296, 5.928], [1.809, 5.321, 6.947], [2.876, 0.324, 12.862], [9.44, 5.14, 6.496], [1.423, 5.681, 8.5], [2.34, 0.419, 6.563], [10.167, 4.403, 11.886], [8.935, 7.883, 5.828], [7.305, 10.165, 7.414], [1.75, 9.658, 10.635], [9.76, 2.994, 12.604], [4.047, 4.688, 8.641], [1.264, 8.144, 6.327], [5.156, 1.198, 7.947], [0.493, 4.634, 6.227], [6.206, 7.871, 9.753], [6.565, 0.821, 11.669], [9.596, 1.581, 10.354], [9.471, 5.82, 7.974], [0.996, 1.225, 6.157], [10.416, 8.448, 5.424], [9.752, 5.695, 12.672], [2.024, 6.709, 6.081], [6.22, 2.295, 5.819], [6.49, 9.203, 6.366], [7.465, 2.416, 8.135], [5.609, 8.139, 7.221], [10.151, 7.078, 10.12], [2.268, 9.375, 6.04], [1.438, 2.696, 10.039], [5.518, 10.246, 5.631], [4.482, 5.017, 24.663], [8.317, 8.489, 20.847], [6.966, 10.266, 22.895], [8.441, 3.267, 24.282], [9.444, 6.702, 20.555], [8.075, 10.096, 18.804], [2.727, 10.336, 19.052], [1.716, 3.263, 22.897], [4.484, 8.515, 24.66], [6.963, 3.268, 22.9], [9.688, 3.275, 22.695], [4.484, 1.516, 24.66], [4.512, 8.288, 13.943], [5.851, 5.017, 23.19], [4.441, 10.268, 22.703], [8.316, 1.502, 20.7], [0.342, 5.071, 21.078], [1.716, 6.763, 22.899], [2.042, 1.511, 24.71], [9.736, 1.518, 24.649], [5.543, 6.79, 19.101], [0.603, 5.014, 23.182], [3.414, 6.569, 13.022], [7.296, 8.518, 24.711], [2.041, 5.011, 24.712], [8.058, 3.442, 18.956], [5.649, 8.623, 21.004], [5.487, 3.486, 19.028], [1.561, 1.605, 19.402], [0.606, 8.512, 23.179], [4.438, 6.769, 22.704], [0.06, 6.215, 18.807], [0.964, 0.09, 15.559], [0.327, 1.514, 21.058], [1.607, 4.934, 19.498], [5.599, 5.045, 21.061], [6.894, 8.42, 19.405], [0.606, 1.513, 23.179], [7.297, 1.516, 24.71], [0.294, 3.293, 19.177], [5.369, 9.927, 18.755], [9.342, 10.297, 20.618], [4.205, 3.275, 20.564], [2.042, 8.514, 24.71], [2.779, 1.28, 16.003], [6.965, 6.766, 22.9], [1.719, 10.264, 22.894], [10.22, 6.968, 16.915], [8.275, 5.049, 20.878], [0.881, 8.477, 17.441], [9.735, 5.019, 24.656], [9.366, 3.266, 20.564], [9.736, 8.515, 24.651], [8.442, 6.765, 24.283], [4.436, 3.272, 22.705], [9.689, 6.767, 22.694], [7.294, 5.016, 24.713], [3.187, 3.262, 24.289], [8.442, 10.265, 24.28], [5.853, 1.516, 23.188], [9.692, 10.267, 22.694], [3.188, 10.262, 24.286], [3.132, 8.555, 20.841], [6.819, 5.045, 19.402], [2.764, 3.288, 19.045], [4.154, 6.769, 20.579], [3.188, 6.762, 24.289], [5.854, 8.517, 23.188], [4.16, 10.32, 20.586], [0.368, 8.365, 20.901], [3.083, 5.01, 20.898], [1.677, 8.619, 19.353], [6.923, 5.196, 16.906], [9.82, 10.065, 17.164], [0.655, 6.304, 15.389], [5.697, 4.853, 14.971], [6.797, 1.655, 19.073], [6.298, 5.02, 15.934], [1.657, 8.78, 13.381], [8.897, 8.29, 16.473], [1.09, 6.629, 13.348], [0.206, 10.33, 19.158], [2.605, 6.76, 19.125], [1.59, 0.999, 16.268], [5.869, 0.828, 17.095], [4.495, 9.599, 16.69], [5.315, 7.259, 12.125], [5.21, 10.306, 17.413], [3.038, 1.542, 20.854], [3.088, 9.836, 14.752], [8.053, 6.784, 18.973], [5.542, 1.452, 20.912], [4.362, 7.382, 13.076], [0.924, 1.489, 17.266]]}, "structure_after_r2SCAN": {"cell_angstrom": [10.5, 10.5, 30.0], "elements": "O Si O O Si Si O O O O O Si O Si O Si O O Si O O O O Si Si O Si O Si O Si O O O Si Si O O Si O O O Si O Si O Si Si Si O O O Si Si O O O Si O O O O O O O Si O O O O O O O O O Hf Hf O O O O O O O O Hf O O O O O O O Hf O O O O O O Hf Hf O O O O Hf O Hf Hf O O O Hf Hf O O O O Hf O O O Hf O Hf O O O Hf Hf Hf O Hf O Hf O Hf Hf Hf Hf O O Hf O Dy O O Dy C O O Dy O O C O O O C O Dy O O C O", "tags": "1000001100100110001011011011110010101011100100010011000011100010000010102122111222221221122212122111122111111221111212211121222222222211112211111111111111111111111111", "positions_angstrom": [[8.734, 9.322, 9.744], [5.124, 1.172, 6.309], [5.323, 3.706, 8.647], [8.865, 1.651, 6.012], [7.66, 2.62, 6.531], [10.136, 1.412, 6.982], [7.931, 1.088, 12.375], [3.818, 0.656, 10.364], [8.237, 4.099, 6.278], [4.528, 6.225, 8.653], [10.356, 8.71, 11.954], [8.641, 9.618, 8.139], [7.549, 8.554, 5.287], [3.729, 1.262, 11.876], [3.217, 2.783, 11.934], [0.167, 6.698, 8.673], [8.772, 8.165, 7.437], [3.753, 8.69, 9.114], [2.922, 10.052, 9.543], [9.89, 0.076, 7.86], [9.776, 4.215, 10.27], [5.198, 1.267, 12.587], [0.75, 8.021, 7.877], [9.288, 8.245, 10.847], [1.176, 9.869, 12.191], [2.434, 0.303, 8.172], [6.46, 8.208, 11.285], [7.957, 7.743, 11.635], [2.296, 3.672, 10.972], [3.27, 4.497, 10.026], [5.025, 7.752, 8.697], [9.002, 6.321, 5.468], [6.343, 1.748, 10.331], [10.246, 2.674, 8.01], [9.435, 1.558, 11.956], [6.013, 2.256, 8.844], [0.137, 0.621, 12.441], [3.163, 4.462, 7.249], [10.306, 2.819, 9.609], [1.313, 4.622, 11.876], [6.275, 9.781, 11.466], [3.552, 1.296, 5.928], [1.809, 5.321, 6.947], [2.714, 0.319, 12.681], [9.44, 5.14, 6.496], [1.423, 5.681, 8.5], [2.34, 0.419, 6.563], [10.119, 4.45, 11.868], [8.935, 7.883, 5.828], [7.305, 10.165, 7.414], [1.735, 9.661, 10.602], [9.702, 3.039, 12.585], [4.047, 4.688, 8.641], [1.264, 8.144, 6.327], [5.156, 1.198, 7.947], [0.493, 4.634, 6.227], [6.232, 7.871, 9.733], [6.486, 0.858, 11.682], [9.468, 1.639, 10.33], [9.471, 5.82, 7.974], [0.996, 1.225, 6.157], [10.416, 8.448, 5.424], [9.685, 5.745, 12.631], [2.024, 6.709, 6.081], [6.22, 2.295, 5.819], [6.49, 9.203, 6.366], [7.465, 2.416, 8.135], [5.609, 8.139, 7.221], [10.152, 7.075, 10.121], [2.268, 9.375, 6.04], [1.364, 2.692, 10.075], [5.518, 10.246, 5.631], [5.232, 5.904, 23.954], [9.048, 9.347, 20.094], [7.717, 11.153, 22.187], [9.192, 4.154, 23.573], [10.205, 7.61, 19.914], [8.75, 11.05, 18.167], [3.404, 11.174, 18.352], [2.467, 4.15, 22.188], [5.234, 9.402, 23.951], [7.714, 4.155, 22.191], [10.439, 4.162, 21.986], [5.235, 2.403, 23.951], [4.441, 8.43, 13.839], [6.602, 5.904, 22.481], [5.192, 11.156, 21.994], [9.047, 2.409, 20.016], [1.102, 5.97, 20.378], [2.467, 7.65, 22.19], [2.792, 2.398, 24.001], [10.487, 2.406, 23.94], [6.388, 7.653, 18.384], [1.353, 5.901, 22.473], [3.319, 6.802, 12.782], [8.046, 9.405, 24.002], [2.792, 5.898, 24.003], [8.812, 4.295, 18.238], [6.395, 9.459, 20.28], [6.232, 4.372, 18.323], [2.303, 2.496, 18.666], [1.356, 9.4, 22.47], [5.188, 7.656, 21.995], [0.998, 7.457, 18.321], [1.364, 1.137, 14.884], [1.062, 2.389, 20.322], [2.402, 5.862, 18.806], [6.36, 5.925, 20.342], [7.659, 9.3, 18.641], [1.357, 2.4, 22.47], [8.047, 2.403, 24.001], [1.053, 4.245, 18.487], [6.065, 10.741, 18.108], [10.074, 11.2, 19.914], [4.952, 4.15, 19.859], [2.792, 9.402, 24.001], [3.422, 1.778, 15.348], [7.716, 7.653, 22.191], [2.469, 11.151, 22.185], [10.55, 7.899, 16.525], [9.026, 5.952, 20.142], [1.588, 9.374, 16.578], [10.485, 5.906, 23.947], [10.117, 4.155, 19.851], [10.487, 9.402, 23.942], [9.193, 7.652, 23.574], [5.187, 4.159, 21.996], [10.44, 7.655, 21.986], [8.045, 5.903, 24.004], [3.938, 4.15, 23.58], [9.193, 11.152, 23.571], [6.604, 2.403, 22.48], [10.443, 11.154, 21.986], [3.939, 11.15, 23.577], [3.84, 9.405, 20.113], [7.583, 5.893, 18.672], [3.518, 4.19, 18.353], [4.958, 7.67, 19.851], [3.939, 7.65, 23.58], [6.605, 9.404, 22.479], [4.859, 11.171, 19.872], [1.11, 9.321, 20.257], [3.841, 5.916, 20.199], [2.358, 9.417, 18.624], [7.521, 6.002, 16.201], [10.394, 11.062, 16.459], [0.598, 6.699, 15.194], [5.95, 5.627, 14.544], [7.509, 2.516, 18.372], [6.721, 5.81, 15.369], [1.586, 8.966, 13.52], [9.355, 9.32, 15.998], [1.012, 6.857, 13.122], [0.888, 11.174, 18.411], [3.489, 7.638, 18.352], [2.204, 1.852, 15.589], [6.475, 1.628, 16.422], [5.151, 10.324, 16.084], [5.352, 7.335, 12.124], [5.853, 11.092, 16.745], [3.775, 2.417, 20.119], [3.137, 10.01, 14.752], [8.943, 7.63, 18.126], [6.268, 2.334, 20.199], [4.309, 7.542, 12.95], [1.688, 2.487, 16.597]]}, "notes_on_the_results": {"known_limit": "Where our DFT code holds a lanthanide's 4f shell in the core, it uses pslibrary's PAW files with an added f projector. That projector was set by agreement with VASP, so a repeat in VASP isn't wholly independent. "}, "run_times": ["melt and quench of 2 cells with the learned potential PET-MAD, 64 runs (166 atoms): 3,417 to 6,874 s each on 4 vCPUs (AMD EPYC, Intel Xeon).", "r²SCAN relaxation in our DFT code, 124 runs (166 atoms): 164 to 922 s each on 16 vCPUs (AMD EPYC, Intel Xeon).", "HSE06 single point in our DFT code, 4 runs (166 atoms): 474 to 797 s each on 16 vCPUs (AMD EPYC, Intel Xeon)."]}